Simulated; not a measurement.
{"material": "amorphous SiO₂/largely crystalline HfO₂ with an oxide layer of 75% P and 25% Ti", "family": "dipole layers between amorphous silica and largely crystalline hafnia", "design": {"dopant": "P", "codopant": "Ti", "share": 25}, "added_cations_1e14_per_cm2": {"P": 5.44, "Ti": 1.81}, "method": "Learned potentials made this structure. NEP89 quenched the two films, and PET-MAD relaxed them, and then, with every mass set to 25 u, melted the middle of the stack at 5000 K, held it at 3200 K for 4.5 ps, cooled it to 1400 K in 9 ps and then to 100 K, and relaxed it. r²SCAN at 500 eV (PAW, Γ point, dipole correction) then relaxed it for up to 12 steps, towards 0.12 eV/Å. Atoms tagged 0 stayed where the potentials put them, and those tagged 2 moved as one body. The undoped stacks' and crystalline oxides' values were calculated beforehand in the DFT code, with the same PAW files. A threshold shift is the vacuum step of a blank, which is the same stack with a layer of HfO₂, less this stack's. Each film's order is measured by the strongest Bragg peak of its outermost 12 cations, which is 1 in a perfect crystal. With only that many atoms, even a glass has a sizeable peak by chance. They are mostly atoms that are held during the melt, so either film can be less ordered nearer the layer. A cell counts only if a chain of bonds to oxygen joins the silica to the hafnia. By our own rule, a bond is within 1.25 times the sum of two covalent radii, or 3.1 Å for Ag, Cd, Hg, Tl, Pb, Bi and Po. This test wasn't applied to the blank's cells, or to those of the check against measurements. In trials with P alone, no chain of bonds joined the silica to the hafnia in 3 of 16 cells. The shift of such a cell is that of two separate faces with the oxide between them, and not of a bonded gate stack.", "check_against_measurements": "This method missed its check: for six elements, differences between mean shifts were 0.32 V off, where 0.25 was allowed and predicting no change gives 0.44. That supports a large change's direction, and not its size. The other quantities are unchecked. No measured shift was compared for P. Measured with Ti alone, in other stacks: about +0.25 V for 1 nm of its oxide (Maeng et al., Applied Physics Letters 96, 082905, 2010).", "limits": "There is no silicon channel, gate metal or fixed charge, and the layer was put at the interface by hand. The potentials have no explicit long-range electrostatics. PET-MAD's energies favour large dipoles more than r²SCAN's do, so it probably exaggerates differences between layers. The slab's free faces can set its gap. The melt's height is fixed by an assumed volume for each oxide, which the added thickness mostly repeats.", "zero_of_the_shifts": "The blank only adds HfO₂ to HfO₂, which should shift nothing, yet its vacuum step lies 0.26 ± 0.05 V from that of the stack with no layer, for an unknown cause. So the zero of these shifts is unsure by about that much, and those from the blank were mostly more negative than the measured ones.", "threshold_shift_of_all_cells_V": {"mean": -0.419, "standard_error": 0.09, "cells": 112, "mean_from_the_stack_with_no_layer": -0.178}, "r2SCAN": {"vacuum_step_hafnia_less_silica_eV": -0.008, "slab_gap_eV": 3.754, "highest_filled_state_shares": {"Si": 0.0, "O": 0.96, "Hf": 0.04, "P": 0.0, "Ti": 0.0}, "lowest_empty_state_shares": {"Si": 0.0, "O": 0.22, "Hf": 0.05, "P": 0.0, "Ti": 0.72}, "threshold_shift_V": -1.787, "largest_force_left_eV_per_angstrom": 0.102, "dopants": {"P": {"effective_coordination_number": 3.93, "oxygen_bond_angstrom": 1.541, "share_of_its_oxygens_on_Si": 0.3, "share_of_its_oxygens_on_Hf": 0.61}, "Ti": {"effective_coordination_number": 4.3, "oxygen_bond_angstrom": 1.842, "share_of_its_oxygens_on_Si": 0.11, "share_of_its_oxygens_on_Hf": 0.89}}, "strongest_Bragg_peak_of_the_outermost": {"Hf": 1.0, "Si": 0.58}, "fewest_bonds_to_cut_to_part_the_films": 1, "Si_O_Si_bridges": 44, "oxygens_on_one_Si": 9, "O_O_bonds": 0}, "structure_from_the_learned_potentials": {"cell_angstrom": [10.5, 10.5, 30.0], "elements": "Si O O Si O O Si O O O O O O O O O O O Si Si O Si O O O O Si Si O O Si O O Si Si O Si O Si Si O O O O Si Si O O O O O O O Si Si O O O Si Si Si O O Si O O O Si O O O Si O O O O Hf O O O O Hf O O O O Hf O O O O O O Hf O Hf O O Hf O O O O Hf Hf Hf Hf Hf O Hf Hf Hf Hf O Hf Hf Hf O Hf O O O O Hf O Hf O O O O O O O O O O Hf O O Hf O Hf O O P O O O O O O O P O O P O P O P O Ti O O O Ti O O P O O", "tags": "001001101000110110010000100110111011001001111000011011011100100101110101111211211112112222121222212212221121211121221122111221112212122211222112111111111111111111111111111", "positions_angstrom": [[9.808, 4.388, 6.045], [6.827, 3.411, 7.839], [9.631, 6.762, 12.006], [0.954, 9.727, 6.493], [6.502, 7.398, 5.497], [4.859, 6.767, 9.959], [2.968, 4.489, 9.188], [2.878, 5.903, 8.401], [8.64, 7.651, 9.844], [0.759, 0.532, 5.507], [5.803, 4.938, 6.049], [9.678, 7.114, 7.501], [0.806, 9.702, 17.448], [4.279, 1.08, 11.616], [9.866, 4.404, 7.66], [2.961, 8.325, 9.228], [9.449, 1.233, 11.904], [4.779, 7.23, 7.334], [6.358, 0.833, 6.481], [0.946, 0.041, 16.107], [8.28, 4.0, 5.651], [10.03, 7.358, 5.938], [0.396, 3.266, 5.553], [7.738, 0.859, 7.38], [6.307, 4.469, 10.135], [0.888, 8.255, 5.812], [6.811, 3.658, 6.243], [8.538, 0.205, 11.134], [2.353, 9.859, 11.274], [4.859, 0.7, 7.197], [10.413, 3.974, 9.138], [2.967, 7.239, 11.654], [6.117, 2.912, 12.22], [3.263, 0.778, 7.631], [5.811, 3.369, 9.069], [3.27, 4.792, 10.769], [3.914, 7.117, 8.677], [10.159, 9.804, 7.515], [5.81, 1.554, 11.343], [6.037, 6.415, 6.692], [4.265, 3.652, 8.658], [10.374, 3.985, 12.242], [5.93, 1.92, 9.768], [1.534, 3.839, 8.997], [4.104, 6.101, 11.261], [0.844, 1.93, 6.358], [7.196, 6.24, 7.851], [6.655, 10.052, 5.5], [10.175, 5.834, 5.371], [1.664, 1.88, 11.334], [9.809, 5.237, 10.027], [2.39, 1.992, 6.921], [0.601, 8.1, 10.502], [2.831, 0.872, 10.856], [7.415, 8.677, 5.894], [6.974, 0.407, 11.552], [10.047, 2.729, 10.101], [3.117, 0.926, 9.249], [9.21, 0.554, 8.026], [8.287, 7.394, 8.269], [0.124, 2.395, 11.743], [6.299, 2.237, 5.636], [8.869, 8.301, 5.25], [2.269, 8.372, 10.701], [10.222, 1.77, 7.557], [7.905, 4.902, 12.101], [2.443, 0.197, 15.559], [6.398, 4.453, 11.749], [7.6, 8.695, 7.536], [8.866, 0.2, 9.562], [2.43, 9.941, 7.161], [9.436, 5.114, 11.61], [6.051, 4.908, 20.993], [1.2, 1.034, 19.551], [7.153, 3.272, 16.213], [6.281, 8.974, 24.739], [4.686, 7.161, 15.576], [6.49, 8.385, 18.058], [2.783, 8.977, 24.741], [2.71, 4.521, 16.968], [9.847, 7.843, 20.293], [8.045, 7.983, 19.461], [8.706, 7.804, 17.388], [4.527, 6.572, 22.737], [9.479, 2.601, 20.65], [3.99, 7.3, 19.92], [4.526, 2.574, 24.313], [9.779, 6.536, 24.698], [1.029, 9.296, 22.928], [2.779, 3.722, 24.75], [4.613, 6.568, 17.574], [6.277, 1.281, 24.684], [2.908, 2.43, 20.995], [2.78, 10.411, 23.207], [1.022, 1.326, 22.728], [6.281, 10.412, 23.211], [4.525, 1.321, 22.727], [3.749, 5.474, 14.921], [9.781, 10.416, 23.214], [9.781, 8.979, 24.746], [9.996, 5.088, 20.997], [4.53, 9.294, 22.922], [8.03, 1.325, 22.732], [4.531, 7.828, 24.317], [0.989, 3.097, 20.876], [8.067, 0.954, 20.544], [1.027, 2.574, 24.318], [4.821, 3.132, 20.541], [6.274, 3.723, 24.74], [0.148, 9.754, 19.487], [8.13, 4.238, 20.336], [7.106, 1.165, 15.909], [8.032, 7.828, 24.318], [7.711, 5.99, 19.294], [6.278, 5.162, 23.217], [2.778, 5.163, 23.223], [5.602, 6.109, 19.318], [0.43, 2.021, 13.554], [1.03, 7.83, 24.323], [9.777, 1.283, 24.688], [6.347, 7.734, 20.526], [3.097, 10.231, 21.196], [4.464, 1.801, 19.17], [9.779, 5.166, 23.224], [8.033, 6.574, 22.736], [3.089, 7.953, 18.184], [9.783, 0.013, 21.184], [6.338, 10.366, 21.048], [8.03, 4.048, 22.931], [8.034, 9.297, 22.925], [6.833, 2.593, 20.634], [2.78, 6.535, 24.694], [4.187, 8.908, 16.61], [2.775, 1.281, 24.679], [1.029, 4.049, 22.936], [6.283, 6.532, 24.688], [4.77, 9.045, 20.673], [1.637, 8.354, 19.666], [4.525, 4.045, 22.926], [8.028, 2.576, 24.318], [9.777, 3.725, 24.75], [0.986, 6.599, 20.615], [2.197, 5.042, 21.151], [1.025, 6.577, 22.74], [2.488, 4.673, 18.498], [1.866, 6.08, 18.704], [8.629, 1.456, 14.58], [5.387, 0.802, 15.125], [6.092, 4.035, 18.445], [7.548, 9.721, 16.183], [4.347, 8.577, 14.146], [6.717, 7.394, 15.753], [10.145, 1.281, 14.606], [3.84, 4.568, 19.244], [0.213, 1.576, 16.067], [2.384, 5.53, 15.683], [8.509, 3.608, 18.412], [9.652, 7.921, 11.0], [1.162, 5.115, 15.016], [7.184, 3.208, 17.746], [5.283, 5.565, 12.265], [3.018, 0.854, 19.746], [8.623, 10.017, 19.108], [7.053, 1.643, 17.944], [0.012, 10.227, 14.714], [4.085, 10.014, 15.184], [1.472, 3.64, 18.943], [2.466, 7.002, 16.256], [7.398, 8.314, 16.795], [9.085, 9.184, 11.666], [3.888, 9.733, 18.973]]}, "structure_after_r2SCAN": {"cell_angstrom": [10.5, 10.5, 30.0], "elements": "Si O O Si O O Si O O O O O O O O O O O Si Si O Si O O O O Si Si O O Si O O Si Si O Si O Si Si O O O O Si Si O O O O O O O Si Si O O O Si Si Si O O Si O O O Si O O O Si O O O O Hf O O O O Hf O O O O Hf O O O O O O Hf O Hf O O Hf O O O O Hf Hf Hf Hf Hf O Hf Hf Hf Hf O Hf Hf Hf O Hf O O O O Hf O Hf O O O O O O O O O O Hf O O Hf O Hf O O P O O O O O O O P O O P O P O P O Ti O O O Ti O O P O O", "tags": "001001101000110110010000100110111011001001111000011011011100100101110101111211211112112222121222212212221121211121221122111221112212122211222112111111111111111111111111111", "positions_angstrom": [[9.808, 4.388, 6.045], [6.827, 3.411, 7.839], [9.648, 6.798, 11.985], [0.954, 9.727, 6.493], [6.502, 7.398, 5.497], [4.859, 6.77, 9.949], [2.976, 4.497, 9.197], [2.878, 5.903, 8.401], [8.66, 7.691, 9.834], [0.759, 0.532, 5.507], [5.803, 4.938, 6.049], [9.678, 7.114, 7.501], [1.481, 10.027, 17.344], [4.344, 1.061, 11.617], [9.866, 4.404, 7.66], [2.969, 8.333, 9.223], [9.601, 1.26, 11.92], [4.779, 7.23, 7.334], [6.358, 0.833, 6.481], [1.438, 0.294, 15.954], [8.28, 4.0, 5.651], [10.03, 7.358, 5.938], [0.396, 3.266, 5.553], [7.738, 0.859, 7.38], [6.323, 4.494, 10.112], [0.888, 8.255, 5.812], [6.811, 3.658, 6.243], [8.633, 0.273, 11.162], [2.365, 9.895, 11.261], [4.859, 0.7, 7.197], [10.431, 4.003, 9.134], [2.993, 7.284, 11.659], [6.122, 2.961, 12.202], [3.263, 0.778, 7.631], [5.816, 3.381, 9.074], [3.269, 4.823, 10.77], [3.914, 7.117, 8.677], [10.159, 9.804, 7.515], [5.864, 1.583, 11.353], [6.037, 6.415, 6.692], [4.265, 3.652, 8.658], [10.446, 4.053, 12.207], [5.954, 1.936, 9.772], [1.544, 3.856, 8.964], [4.112, 6.128, 11.27], [0.844, 1.93, 6.358], [7.196, 6.24, 7.851], [6.655, 10.052, 5.5], [10.175, 5.834, 5.371], [1.765, 1.962, 11.192], [9.819, 5.272, 10.002], [2.39, 1.992, 6.921], [0.621, 8.13, 10.487], [2.898, 0.884, 10.84], [7.415, 8.677, 5.894], [7.074, 0.495, 11.58], [10.079, 2.764, 10.101], [3.189, 0.901, 9.238], [9.21, 0.554, 8.026], [8.287, 7.394, 8.269], [0.251, 2.458, 11.72], [6.299, 2.237, 5.636], [8.869, 8.301, 5.25], [2.29, 8.404, 10.7], [10.222, 1.77, 7.557], [7.937, 4.919, 12.066], [2.824, 0.415, 15.162], [6.419, 4.494, 11.727], [7.6, 8.695, 7.536], [8.904, 0.245, 9.575], [2.43, 9.941, 7.161], [9.465, 5.15, 11.592], [6.612, 5.366, 20.876], [1.76, 1.472, 19.395], [7.582, 3.68, 16.131], [6.84, 9.437, 24.614], [5.245, 7.597, 15.477], [7.073, 8.9, 17.756], [3.342, 9.44, 24.616], [3.214, 4.973, 16.861], [10.384, 8.256, 20.045], [8.619, 8.407, 19.145], [9.28, 8.244, 17.081], [5.086, 7.035, 22.611], [10.03, 3.051, 20.525], [4.538, 7.748, 19.822], [5.085, 3.037, 24.188], [10.338, 6.998, 24.572], [1.588, 9.759, 22.802], [3.338, 4.185, 24.625], [5.171, 7.058, 17.471], [6.836, 1.744, 24.558], [3.45, 2.884, 20.87], [3.339, 10.874, 23.082], [1.581, 1.789, 22.602], [6.84, 10.875, 23.085], [5.084, 1.784, 22.602], [4.325, 5.902, 14.854], [10.34, 10.879, 23.088], [10.34, 9.442, 24.62], [10.544, 5.541, 20.874], [5.089, 9.757, 22.796], [8.589, 1.788, 22.606], [5.09, 8.291, 24.192], [1.536, 3.553, 20.779], [8.617, 1.393, 20.41], [1.586, 3.037, 24.192], [5.378, 3.574, 20.441], [6.833, 4.186, 24.615], [0.714, 10.193, 19.397], [8.684, 4.689, 20.208], [7.49, 1.581, 15.828], [8.591, 8.291, 24.193], [8.246, 6.411, 19.108], [6.837, 5.625, 23.091], [3.337, 5.626, 23.098], [6.133, 6.546, 19.212], [0.759, 2.146, 13.407], [1.589, 8.293, 24.197], [10.336, 1.746, 24.563], [6.926, 8.236, 20.231], [3.644, 10.684, 21.068], [5.04, 2.238, 19.083], [10.338, 5.628, 23.099], [8.592, 7.037, 22.61], [3.607, 8.422, 18.084], [10.34, 0.454, 21.053], [6.895, 10.817, 20.928], [8.589, 4.511, 22.805], [8.592, 9.76, 22.8], [7.395, 3.041, 20.521], [3.339, 6.998, 24.568], [4.667, 9.364, 16.436], [3.334, 1.744, 24.553], [1.588, 4.512, 22.81], [6.842, 6.995, 24.563], [5.327, 9.491, 20.556], [2.218, 8.813, 19.635], [5.084, 4.508, 22.8], [8.587, 3.039, 24.192], [10.336, 4.188, 24.624], [1.531, 7.053, 20.507], [2.755, 5.499, 21.026], [1.584, 7.04, 22.614], [3.012, 5.132, 18.396], [2.406, 6.547, 18.592], [9.057, 1.899, 14.579], [5.804, 1.221, 14.98], [6.602, 4.438, 18.376], [8.116, 10.176, 15.884], [4.911, 8.932, 13.968], [7.273, 7.846, 15.487], [10.527, 1.537, 14.577], [4.368, 5.009, 19.117], [0.754, 1.864, 15.944], [2.936, 5.975, 15.571], [9.019, 4.002, 18.28], [9.674, 7.962, 10.992], [1.758, 5.552, 14.832], [7.676, 3.61, 17.659], [5.316, 5.604, 12.232], [3.571, 1.311, 19.636], [9.213, 10.468, 18.943], [7.545, 2.041, 17.856], [0.297, 10.474, 14.718], [4.546, 10.376, 14.955], [1.993, 4.104, 18.839], [2.991, 7.44, 16.137], [7.97, 8.776, 16.509], [9.126, 9.224, 11.661], [4.459, 10.165, 18.85]]}, "notes_on_the_results": {"note": "This is one small cell. Its step scatters from cell to cell by 0.6 to 1.2 V, depending on the layer, so only the mean of many is a prediction. A state's shares are as the DFT code divides it among the atoms, and another division would give other shares. In 32 of the 112 cells in the mean, cutting 3 bonds or fewer would part the two films. The other 80 have a mean shift of −0.44 ± 0.11 V."}, "run_times": ["melt and quench of 2 cells with the learned potential PET-MAD, 64 runs (171 atoms): 2,286 to 6,537 s each on 4 vCPUs (AMD EPYC, Intel Xeon).", "r²SCAN relaxation, 127 runs (171 atoms): 95 to 1,172 s each on 16 vCPUs (AMD EPYC, Intel Xeon).", "HSE06 single point, 3 runs (171 atoms): 509 to 821 s each on 16 vCPUs (AMD EPYC, Intel Xeon)."]}